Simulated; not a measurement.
{"material": "amorphous Si₅₉P₂₇Al₁₄ oxide", "nominal_atomic_percent": {"Al": 4.57, "O": 67.37, "P": 8.81, "Si": 19.25}, "how_its_cells_were_made": "The learned potential PET-MAD-S 1.6 cooled 6 melts of about 102 atoms (starting temperature 4300 to 4500 K) at 95 to 99 K/ps, with its pressure corrected to DFT's, to 45% of their starting temperature, and then to 300 K in a few ps. VASP, in r²SCAN+rVV10 without spin, then relaxed each glass's atoms and volume at 0 K. Springs kept the hot anions from pairing. So fast a quench leaves more disorder than a real glass has, and the composition may really crystallise or unmix.", "cell": "Number 2 of 6. One cell's values scatter about the glass's.", "atoms_in_the_cell": {"Al": 5, "O": 70, "P": 9, "Si": 20}, "structure": {"method": "A learned potential's quench, last relaxed in r²SCAN+rVV10 by our DFT code.", "cubic_cell_side_angstrom": 11.512, "positions_angstrom": {"Al": [[7.99, 3.81, 8.45], [2.38, 1.9, 6.26], [2.26, 4.14, 8.63], [4.8, 10.72, 10.4], [10.67, 0.31, 2.41]], "O": [[3.58, 0.38, 9.94], [6.4, 1.37, 2.2], [1.43, 7.95, 2.24], [8.04, 7.5, 8.91], [10.35, 10.55, 10.55], [8.73, 0.61, 6.07], [5.61, 6.44, 2.71], [9.64, 8.27, 7.07], [9.62, 4.58, 8.59], [8.47, 2.72, 3.22], [3.21, 0.8, 2.38], [7.96, 5.82, 3.69], [5.06, 10.53, 2.21], [5.96, 11.38, 6.71], [11.49, 8.52, 0.05], [1.05, 3.86, 4.46], [2.94, 2.26, 4.66], [7.61, 10.6, 1.71], [5.5, 10.07, 8.98], [7.32, 10.84, 4.53], [3.32, 1.21, 7.57], [7.84, 11.21, 8.49], [8.16, 3.33, 0.85], [9.98, 7.26, 4.79], [10.3, 4.03, 1.97], [10.34, 0.22, 8.0], [11.06, 4.16, 6.62], [2.05, 2.94, 2.39], [3.38, 4.63, 3.74], [6.92, 4.47, 7.29], [10.0, 6.6, 2.29], [2.64, 2.66, 9.46], [2.1, 3.61, 6.87], [10.78, 10.34, 1.56], [7.24, 9.13, 7.1], [3.94, 9.4, 11.29], [2.58, 10.02, 3.3], [8.32, 8.41, 3.04], [2.88, 7.65, 7.34], [0.37, 5.97, 0.73], [6.8, 5.6, 0.57], [9.52, 9.87, 5.35], [5.33, 6.66, 7.51], [0.62, 4.8, 8.83], [6.67, 8.22, 1.0], [5.81, 5.59, 5.2], [0.09, 9.18, 4.23], [6.19, 3.89, 3.2], [5.87, 0.03, 11.45], [7.4, 4.11, 10.03], [8.47, 2.21, 8.07], [0.79, 1.25, 6.48], [3.38, 5.38, 8.72], [9.37, 5.41, 11.48], [7.72, 6.84, 6.46], [0.74, 0.87, 2.91], [11.21, 2.57, 8.54], [4.57, 11.35, 4.54], [0.44, 8.38, 6.53], [9.55, 0.24, 3.75], [4.13, 7.67, 9.59], [1.34, 5.99, 6.09], [1.32, 0.58, 8.96], [4.51, 6.98, 0.42], [2.26, 7.49, 11.25], [6.42, 1.74, 4.77], [2.35, 7.93, 4.74], [9.13, 8.82, 0.51], [9.9, 1.63, 1.48], [1.53, 1.33, 0.52]], "P": [[8.82, 11.12, 4.9], [1.83, 1.41, 1.94], [9.23, 2.91, 1.87], [8.22, 7.92, 7.51], [3.72, 7.93, 11.02], [10.43, 9.68, 0.2], [10.96, 4.06, 8.19], [2.49, 3.49, 3.81], [2.76, 1.2, 9.01]], "Si": [[9.04, 7.03, 3.52], [0.14, 1.09, 7.93], [1.76, 7.54, 6.19], [6.03, 0.2, 5.16], [10.4, 5.52, 1.2], [0.98, 7.49, 0.77], [6.81, 2.42, 3.35], [6.23, 11.42, 1.47], [5.95, 6.81, 1.19], [10.59, 8.57, 5.6], [8.82, 0.72, 7.75], [6.59, 10.4, 7.88], [7.91, 4.68, 11.38], [3.82, 11.0, 3.13], [1.53, 8.8, 3.63], [7.95, 9.03, 1.59], [6.37, 5.42, 3.72], [3.92, 6.78, 8.22], [6.44, 5.84, 6.67], [1.01, 4.47, 5.95]]}}, "density": {"method": "The volume that VASP's r²SCAN+rVV10 gave after the learned potential's quench.", "known_error": "It was 4% from the measured density (root mean square) in 45 oxide glasses and dense films.", "g_per_cm3": 2.28}, "thermal_conductivity": {"method": "Calculated by the harmonic theory of Allen and Feldman, in r²SCAN+rVV10 without spin, by our plane-wave PAW DFT code. That relaxed the cell's atoms again at its volume, to 0.003 eV/Å, and found its force constants by perturbation theory, at 500 eV and Γ. They were interpolated to 4×4×4 wavevectors, with the long-ranged forces of the Born charges. A mode's diffusivity sums its couplings to the others by the heat flux, and we gave that sum's delta function a Gaussian's standard deviation of 1.5 meV, which is four spacings of the lower half of the modes. The modes have Bose–Einstein statistics, and the structure is frozen at every temperature. Anharmonicity, the long free paths of sound waves, any electrons' heat and a film's interfaces are left out.", "known_error": "It usually reads low, and it failed its check on films. For about 55 bulk oxide glasses at room temperature, it gave a median 0.8 of the measured value, and 0.65 to 1.1 for eight in ten. About a quarter of those were measured as diffusivities, which we multiplied by our own heat capacities. For 19 oxide and nitride films the median was 0.8 too, but that range was 0.5 to 1.6, and it predicted the changes between one laboratory's films no better than assuming none. In–Zn and In–Ga–Zn oxides read 0.45 to 0.75, and no oxide of Hf or Zr could be checked. Other temperatures are nearly unchecked, and the cold values can be much lower still, as Si₃N₄'s was at 100 K.", "at_300_k_w_per_m_k": 0.786, "along_x_y_and_z_at_300_k_w_per_m_k": [0.889, 0.827, 0.641], "by_temperature_w_per_m_k": {"100 K": 0.408, "150 K": 0.553, "200 K": 0.655, "250 K": 0.729, "300 K": 0.786, "400 K": 0.865, "500 K": 0.916, "600 K": 0.949}}, "dielectric_response": {"method": "Perturbation theory in r²SCAN+rVV10 by our DFT code, on a shifted 2×2×2 mesh, with the ions' part from the harmonic modes at Γ. One soft mode can dominate that part in a cell.", "known_error": "These weren't themselves checked against measurements. In 356 oxide cells both constants were a median 2% above those of a method in VASP, whose static constant erred by about 25% against measured oxides. That one was 1.6 to 1.8 times too high for five of nine films with much La or Zr, and only 0.4 to 0.6 of the four highest measured constants, those of Nb₂O₅, SrTa₂O₆, LaLuO₃ and a bismuth borate.", "electronic_dielectric_constant": 2.16, "static_dielectric_constant": 3.98, "mean_born_charges_e": {"Al": 2.72, "O": -1.56, "P": 3.37, "Si": 3.25}}, "run_times": ["r²SCAN+rVV10 relaxation, perturbation theory with a field and Allen–Feldman sums in our DFT code (104 atoms): 429 s on 16 vCPUs (AMD EPYC)."]}